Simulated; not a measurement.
{"formula": "La6BiAs4", "space_group": "Cmcm", "property": "magnetic ground state among collinear orders", "method": {"name": "r²SCAN+rVV10", "program": "dft", "known_error": "On metals with no moment on V to Ni or in an f shell in our tests, it told rightly whether a magnet has a net moment or is an antiferromagnet in 4 of 7, gave moments to 7 of 18 that have no magnetic order, and made weak magnets' moments several times too large. Its competing phases and elements may have used any of our builds. Put on one zero, their energies agreed within 0.13 meV per atom in nine of ten, but about one magnetic run in fifty ended in another state."}, "notes": ["The moments are spins alone, and a site's is that within a sphere whose radius is about 0.4 of its atom's shortest bond.", "A label such as La2 counts that element's sites, in the structure's order.", "The values leave out spin–orbit coupling."], "caution": "Some of these results are doubtful; see the notes after them.", "values": {"magnetic_order": "antiferromagnetic", "kind_of_order_is_decided_in_this_method": true, "net_moment_μB_per_formula_unit": 0.0, "site_moments_μB": {"La2": [0.1, -0.1], "La3": [0.01, -0.01], "La4": [0.05, -0.05]}, "list_of_orders": [{"order": "the ground state's order (spins opposed in none of the La4–La4 pairs at 4.40 Å, all of the La2–La4 pairs at 4.63 Å, all of the La4–La4 pairs at 7.17 Å and all of the La2–La2 pairs at 7.49 Å)", "energy_meV_per_magnetic_atom": -3.0}, {"order": "spins opposed in all of the La2–La2 pairs at 7.49 Å", "energy_meV_per_magnetic_atom": -2.8}, {"order": "spins opposed in all of the La4–La4 pairs at 4.40 Å and none at 7.17 Å", "energy_meV_per_magnetic_atom": -2.5}, {"order": "parallel spins", "energy_meV_per_magnetic_atom": 0}]}, "structure": {"cell": {"a": 4.4, "b": 14.317, "c": 22.134}, "sites": [["La", "4a", 0, 0, 0], ["La", "4c", 0, 0.1666, 0.25], ["La", "8f", 0, 0.273, 0.5816], ["La", "8f", 0, 0.458, 0.1597], ["Bi", "4c", 0, 0.837, 0.25], ["As", "8f", 0, 0.0914, 0.1254], ["As", "8f", 0, 0.3623, 0.0418]], "relaxed_in": "r²SCAN+rVV10", "starting_structure": "a calculated one from the Alexandria database"}, "ground_state": {"method": "r²SCAN+rVV10", "program": "dft", "energy_above_hull_meV_per_atom": 0}, "notes_on_the_results": {"notes": ["By their coarse meshes of k-points, the list's energies can be several meV off.", "Spins are parallel out to 4.40 Å, and opposed in all of the La2–La4 pairs at 4.63 Å and in none of the La4–La4 pairs at 5.94 Å. Each spin is spread over several atoms or lies between them. The spin density's absolute value adds up to 0.95 μB per formula unit, and the moments within atomic spheres, without their signs, to 0.22. The state that counts as parallel spins has a net moment of 0.92 μB per formula unit. DFT often gives a metal weak moments that the real one lacks, so this one's may not be real.", "This is the lowest state found from 17 collinear starts. The list's distances and energies, per magnetic atom, are from rougher runs with fewer k-points, on the structure relaxed from parallel spins. With the full k-points, and relaxed only where that promised a gain, this state lies 2.2 meV per magnetic atom below parallel spins. Relaxing this order promised next to no gain, so its structure is the one to which the parallel start relaxed. Most of the moment lies outside the spheres of the atoms that count as magnetic, so these energies aren't couplings between those atoms' spins. The list leaves out the starts that lost their opposed spins, or that were compared only on other k-points, and some higher states. On the structure relaxed from parallel spins, this order lies 2.2 meV per magnetic atom below them with the full k-points, and 2.1 below them with a finer mesh. The atoms that count as magnetic here are half of the La."]}}